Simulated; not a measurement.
{"formula": "La2SbSe", "space_group": "R-3m", "property": "relaxed structure and formation energy", "method": {"name": "r²SCAN+rVV10", "program": "dft"}, "notes": ["A learned potential took the relaxation's first steps, and DFT finished it. No distortion of lower symmetry was looked for, except any that an order of spins or orbitals brings, so the crystal may be unstable against one.", "The values with spin–orbit coupling rest on a further run, with no atom moved. All the others leave it out.", "The hull is built from a list of measured and predicted phases of these elements, in the same method. Most of those were relaxed by a learned potential and then loosely by DFT, which in a few left the potential's cell as it was.", "The states at the Fermi level are averaged over about 0.1 eV.", "The formation energy is relative to double hcp La, rhombohedral Sb and trigonal Se.", "Our list of phases has no other structure of this formula, so none was compared."], "structure": {"cell": {"a": 4.476, "c": 21.719}, "sites": [["La", "6c", 0, 0, 0.2467], ["Sb", "3a", 0, 0, 0], ["Se", "3b", 0, 0, 0.5]], "relaxed_in": "r²SCAN+rVV10", "before_relaxation": {"source": "a calculated one from the Alexandria database", "space_group": "R-3m", "cell": {"a": 4.488, "c": 21.794}, "sites": [["La", "6c", 0, 0, 0.2464], ["Sb", "3a", 0, 0, 0], ["Se", "3b", 0, 0, 0.5]]}}, "values": {"formation_energy_eV_per_atom": -1.903, "energy_above_hull_meV_per_atom": 3, "cohesive_energy_eV_per_atom": 5.39, "band_gap_eV": 0.0, "states_at_fermi_level_per_eV_per_atom": 0.43, "unenhanced_sommerfeld_coefficient_mJ_per_K2_per_mol_of_atoms": 1.01, "density_g_per_cm3": 6.33, "volume_Å3_per_atom": 31.4, "magnetic_order": "none", "formation_energy_with_spin_orbit_eV_per_atom": -1.904, "band_gap_with_spin_orbit_eV": 0.0, "states_at_fermi_level_with_spin_orbit_per_eV_per_atom": 0.43, "dimensions_of_bonding": 3, "is_polar": false, "nearest_neighbours_Å": {"La–Se": 3.11, "La–Sb": 3.2}, "neighbours": {"La": "3 Se at 3.11 Å and 3 Sb at 3.20 Å", "Sb": "6 La at 3.20 Å [octahedron]", "Se": "6 La at 3.11 Å [SeLa₆ octahedron]"}, "lowest_mixture_of_other_formulas": [{"formula": "La3Sb2Se", "space_group": "Fddd", "share_of_atoms": 0.75, "formation_energy_eV_per_atom": -1.783, "structure_is_from": "Alexandria"}, {"formula": "LaSe", "space_group": "Fm-3m", "share_of_atoms": 0.25, "formation_energy_eV_per_atom": -2.274, "structure_is_from": "the Materials Project"}], "energy_above_that_mixture_meV_per_atom": 3}, "notes_on_the_results": {"notes": ["Through its 3 Se, La shares edges with 3 La, and corners with 9 La (La–Se–La 92 to 180°). That count leaves out Sb.", "The relaxed crystal is itself among the listed phases, one from Alexandria.", "No lower state came from starting with parallel spins."], "on_the_method": {"known_error": "On compounds with a large volume per atom in our tests, it missed measured formation enthalpies by 0.06 eV per atom and volumes by 1.7% on average. Its competing phases and elements may have used any of our builds. Put on one zero, their energies agreed within 0.13 meV per atom in nine of ten, but about one magnetic run in fifty ended in another state."}}, "run_times": {"relaxation_and_ground_state": ["The learned potential PET-MAD, first guess at the structure, which DFT may not use (4 atoms): 10 s on 4 vCPUs (AMD EPYC).", "r²SCAN+rVV10 single point, 4 runs (4 atoms): from 6 s (256 k-points, light settings) to 12 s (256 k-points, spin-polarised, light settings) on 4 vCPUs (AMD EPYC), summing to 38 s.", "r²SCAN+rVV10 relaxation (4 atoms, 338 k-points, 4 steps): 16 s on 4 vCPUs (AMD EPYC).", "r²SCAN+rVV10 relaxation (4 atoms, 1,728 k-points, 3 steps): 11 s on 16 vCPUs (AMD EPYC).", "r²SCAN+rVV10 single point with band energies (4 atoms, 392 k-points, bands at 180 k-points): 17 s on 4 vCPUs (AMD EPYC).", "r²SCAN+rVV10 single point with density of states (4 atoms, 1,323 k-points): 9 s on 16 vCPUs (AMD EPYC).", "r²SCAN+rVV10+SOC single point with density of states (4 atoms, 1,323 k-points): 14 s on 16 vCPUs (AMD EPYC).", "Together these used 14 vCPU-minutes."]}}